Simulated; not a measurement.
{"formula": "CrSbF4", "space_group": "Pmn2_1", "property": "infrared spectrum", "method": {"name": "r²SCAN+U (U = 1 eV on Cr), from the harmonic vibrations at Γ and the Born charges, with those charges from Berry phases, and with the electronic permittivity in HSE06", "program": "dft", "known_error": "In our tests of r²SCAN on 200 measured infrared and Raman lines of 41 crystals, half of the frequencies were within 1.6% and nine in ten within 7%, soft ones worst, but no intensity was compared with a measurement; none of those tests was on a magnet."}, "notes": ["In our tests HSE06's electronic permittivity was 5% below the measured one in MnO, and 7 to 25% below PBEsol+U's in four oxides.", "By symmetry, the optical modes are 7A2, seen in Raman spectra alone; and 10A1 + 6B1 + 10B2, seen in both Raman and infrared spectra.", "Only a few kinds of bond are examined in naming a mode's motion, so it may also stretch others.", "The lines are at their harmonic, transverse frequencies. Stability away from Γ wasn't calculated. Intensities are areas, averaged over directions and for a mole of the formula as it's written. A relative one has the largest as 100, and is null where symmetry forbids the line. Brackets give the direction of the field that is absorbed. Only the main shares of the kinetic energy are given.", "The values leave out spin–orbit coupling.", "The remaining notes are on the crystal's structure and ground state.", "In our tests on five chlorides and bromides, the gap in r²SCAN with a U was up to 1.5 eV too narrow. We have tested no fluoride, whose gap may be several eV too narrow.", "r²SCAN+U can choose the wrong magnetic order, or give one to a crystal that really has none."], "caution": "Some of these results are doubtful; see the notes after them.", "structure": {"cell": {"a": 8.06, "b": 3.888, "c": 6.484}, "sites": [["Cr", "2a", 0, 0.0989, 0], ["Sb", "2a", 0, 0.8412, 0.4191], ["F", "2a", 0, 0.1263, 0.676], ["F", "2a", 0, 0.5987, 0.0011], ["F", "4b", 0.2397, 0.0957, 0.9862]], "relaxed_in": "r²SCAN+U (U = 1 eV on Cr)", "starting_structure": "a calculated one from the Alexandria database"}, "values": {"infrared_active_lines": 26, "strongest_line_cm-1": 457, "its_intensity_km_per_mol": 984, "total_intensity_km_per_mol": 3048, "highest_polar_longitudinal_frequency_cm-1": 640, "lines": [{"frequency_cm-1": 34, "symmetry": "B1 (∥ a)", "relative_intensity": 0, "raman_active": true, "kinetic_energy": "F 95%"}, {"frequency_cm-1": 51, "symmetry": "A2", "relative_intensity": null, "raman_active": true, "kinetic_energy": "Sb 50%, F 33%, Cr 17%"}, {"frequency_cm-1": 70, "symmetry": "A1 (∥ c)", "relative_intensity": 0, "raman_active": true, "kinetic_energy": "Sb 49%, F 27%, Cr 25%"}, {"frequency_cm-1": 76, "symmetry": "B2 (∥ b)", "relative_intensity": 0, "raman_active": true, "kinetic_energy": "Sb 53%, Cr 24%, F 22%"}, {"frequency_cm-1": 77, "symmetry": "A1 (∥ c)", "relative_intensity": 0, "raman_active": true, "kinetic_energy": "F 47%, Sb 33%, Cr 19%"}, {"frequency_cm-1": 111, "symmetry": "A2", "relative_intensity": null, "raman_active": true, "kinetic_energy": "F 100%"}, {"frequency_cm-1": 111, "symmetry": "B2 (∥ b)", "relative_intensity": 0, "raman_active": true, "kinetic_energy": "F 58%, Sb 26%, Cr 16%"}, {"frequency_cm-1": 116, "symmetry": "B1 (∥ a)", "relative_intensity": 1, "raman_active": true, "kinetic_energy": "F 96%"}, {"frequency_cm-1": 122, "symmetry": "A2", "relative_intensity": null, "raman_active": true, "kinetic_energy": "F 93%"}, {"frequency_cm-1": 143, "symmetry": "B2 (∥ b)", "relative_intensity": 2, "raman_active": true, "kinetic_energy": "F 45%, Sb 35%, Cr 20%"}, {"frequency_cm-1": 157, "symmetry": "A1 (∥ c)", "relative_intensity": 3, "raman_active": true, "kinetic_energy": "F 64%, Sb 27%"}, {"frequency_cm-1": 166, "symmetry": "A1 (∥ c)", "relative_intensity": 4, "raman_active": true, "kinetic_energy": "F 84%"}, {"frequency_cm-1": 169, "symmetry": "A2", "relative_intensity": null, "raman_active": true, "kinetic_energy": "F 67%, Sb 28%"}, {"frequency_cm-1": 171, "symmetry": "B1 (∥ a)", "relative_intensity": 16, "raman_active": true, "kinetic_energy": "F 67%, Sb 29%"}, {"frequency_cm-1": 182, "symmetry": "B2 (∥ b)", "relative_intensity": 0, "raman_active": true, "kinetic_energy": "F 78%"}, {"frequency_cm-1": 199, "symmetry": "B2 (∥ b)", "relative_intensity": 1, "raman_active": true, "kinetic_energy": "F 81%, Cr 19%"}, {"frequency_cm-1": 203, "symmetry": "A1 (∥ c)", "relative_intensity": 0, "raman_active": true, "kinetic_energy": "F 82%, Cr 18%"}, {"frequency_cm-1": 212, "symmetry": "B2 (∥ b)", "relative_intensity": 6, "raman_active": true, "kinetic_energy": "F 90%"}, {"frequency_cm-1": 215, "symmetry": "A1 (∥ c)", "relative_intensity": 3, "raman_active": true, "kinetic_energy": "F 76%"}, {"frequency_cm-1": 231, "symmetry": "A2", "relative_intensity": null, "raman_active": true, "kinetic_energy": "F 92%"}, {"frequency_cm-1": 243, "symmetry": "B1 (∥ a)", "relative_intensity": 20, "raman_active": true, "kinetic_energy": "F 92%"}, {"frequency_cm-1": 272, "symmetry": "A1 (∥ c)", "relative_intensity": 19, "raman_active": true, "kinetic_energy": "Cr 67%, F 24%"}, {"frequency_cm-1": 281, "symmetry": "B2 (∥ b)", "relative_intensity": 0, "raman_active": true, "kinetic_energy": "Cr 61%, F 31%"}, {"frequency_cm-1": 288, "symmetry": "B1 (∥ a)", "relative_intensity": 0, "raman_active": true, "kinetic_energy": "F 58%, Cr 35%"}, {"frequency_cm-1": 301, "symmetry": "A2", "relative_intensity": null, "raman_active": true, "kinetic_energy": "F 55%, Cr 29%, Sb 16%"}, {"frequency_cm-1": 455, "symmetry": "A1 (∥ c)", "relative_intensity": 39, "raman_active": true, "kinetic_energy": "F 92%", "motion": "stretches Sb–F"}, {"frequency_cm-1": 456, "symmetry": "B2 (∥ b)", "relative_intensity": 3, "raman_active": true, "kinetic_energy": "F 91%", "motion": "stretches Sb–F"}, {"frequency_cm-1": 457, "symmetry": "B1 (∥ a)", "relative_intensity": 100, "raman_active": true, "kinetic_energy": "F 61%, Cr 39%", "motion": "stretches Cr–F"}, {"frequency_cm-1": 458, "symmetry": "A2", "relative_intensity": null, "raman_active": true, "kinetic_energy": "F 58%, Cr 42%", "motion": "stretches Cr–F"}, {"frequency_cm-1": 488, "symmetry": "A1 (∥ c)", "relative_intensity": 51, "raman_active": true, "kinetic_energy": "F 98%", "motion": "stretches Sb–F and Cr–F"}, {"frequency_cm-1": 543, "symmetry": "B2 (∥ b)", "relative_intensity": 39, "raman_active": true, "kinetic_energy": "F 76%, Cr 24%", "motion": "stretches Cr–F"}, {"frequency_cm-1": 544, "symmetry": "A1 (∥ c)", "relative_intensity": 0, "raman_active": true, "kinetic_energy": "F 76%, Cr 24%", "motion": "stretches Cr–F"}, {"frequency_cm-1": 566, "symmetry": "B2 (∥ b)", "relative_intensity": 0, "raman_active": true, "kinetic_energy": "F 98%", "motion": "stretches Sb–F and Cr–F"}]}, "ground_state": {"method": "r²SCAN+U", "program": "dft", "energy_above_hull_meV_per_atom": 292, "magnetic_order": "antiferromagnetic"}, "notes_on_the_results": {"notes": ["The Born charges, as means over directions and each element's atoms, are 2.80 for Cr, 2.93 for Sb and −1.43 for F. A line's dipole needn't follow from the mean Born charges, since their principal values run from 1.54 to 3.87 for Sb and from −3.64 to −0.34 for F.", "In this method a strain lowers the structure's energy, so it is mechanically unstable, and these values are for it undistorted.", "The remaining notes are on the crystal's structure and ground state.", "Started from a learned potential's guess instead, DFT relaxes the crystal into another form, with space group Pnnm and 16.69 Å³ per atom, which is 6 meV per atom lower, and which the energy above the hull doesn't count."]}, "run_times": {"this_property": ["r²SCAN+U finite-difference Γ-point phonons with their ground state (24 atoms, 48 k-points, spin-polarised): 15 min on 16 vCPUs (Intel Xeon).", "r²SCAN+U single point with Berry-phase polarisation, 23 runs (24 atoms, 80 k-points, spin-polarised): 31 to 74 s each on 16 vCPUs (Intel Xeon), summing to 19 min.", "HSE06 single point (24 atoms, 3×3×3 k-mesh, spin-polarised): 2.0 min on 16 vCPUs (Intel Xeon).", "HSE06 DFPT permittivity and Born charges with their ground state (24 atoms, 3×3×3 k-mesh, further k-points of its own for the field's response, spin-polarised): 11 min on 32 vCPUs (Intel Xeon).", "Together these used 15 vCPU-hours."]}}